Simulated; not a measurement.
{"material": "amorphous SiO₂/largely crystalline HfO₂ with an oxide layer of 50% Al and 50% Ca, at 3.6×10¹⁴ cations/cm²", "family": "thinner and thicker dipole layers between amorphous silica and largely crystalline hafnia", "design": {"dopant": "Al", "codopant": "Ca", "share": 50, "cations": 4}, "added_cations_1e14_per_cm2": {"Al": 1.81, "Ca": 1.81}, "method": "Learned potentials made this structure. NEP89 quenched the two films, and PET-MAD relaxed them, and then, with every mass set to 25 u, melted the middle of the stack at 5000 K, held it at 3200 K for 4.5 ps, cooled it to 1400 K in 9 ps and then to 100 K, and relaxed it. r²SCAN at 500 eV (PAW, Γ point, dipole correction) then relaxed it for up to 12 steps, towards 0.12 eV/Å. Atoms tagged 0 stayed where the potentials put them, and those tagged 2 moved as one body. The undoped stacks' and crystalline oxides' values were calculated beforehand in the DFT code, with the same PAW files. A threshold shift is the vacuum step of a blank, which is the same stack with a layer of HfO₂, less this stack's. The blank's layer has as many cations as this one. What HSE06 adds to the blank is taken from a blank with eight. No cell was tested for whether bonds still join the silica to the hafnia.", "check_against_measurements": "At this dose the method failed its check. With La, Al and Y, mean shifts from the blank were 0.165 V off, where predicting no shift gives 0.166, though the three came out in the measured order. From the stack with no layer, which wasn't the check's zero, they were 0.05 V off. The measured values were interpolated or scaled from other doses, and the other elements and quantities are unchecked at this one. Measured with Al alone, in other stacks: +40 mV for each 10¹⁴/cm² (Suarez-Segovia et al., IEEE Electron Device Letters), and +0.12 V for 0.56 nm of its oxide (Zheng et al., IEEE Transactions on Electron Devices, 2022). No measured shift was compared for Ca.", "limits": "There is no silicon channel, gate metal or fixed charge, and the layer was put at the interface by hand. The potentials have no explicit long-range electrostatics. PET-MAD's energies favour large dipoles more than r²SCAN's do, so it probably exaggerates differences between layers. The slab's free faces can set its gap. The melt's height is fixed by an assumed volume for each oxide, which the added thickness mostly repeats.", "note": "This is one small glass. Its step scatters from glass to glass by 0.6 to 1.2 V, depending on the layer, so only the mean of many is a prediction. A state's shares are as the DFT code divides it among the atoms, and another division would give other shares.", "zero_of_the_shifts": "The blank only adds HfO₂ to HfO₂, which should shift nothing, yet its vacuum step lies 0.21 ± 0.05 V from that of the stack with no layer, for an unknown cause. So the zero of these shifts is unsure by about that much, and those from the blank were mostly more negative than the measured ones.", "threshold_shift_of_all_cells_V": {"mean": -0.305, "standard_error": 0.076, "cells": 128, "mean_from_the_stack_with_no_layer": -0.091}, "r2SCAN": {"vacuum_step_hafnia_less_silica_eV": -1.436, "slab_gap_eV": 4.214, "highest_filled_state_shares": {"O": 0.93, "Si": 0.04, "Hf": 0.0, "Al": 0.0, "Ca": 0.03}, "lowest_empty_state_shares": {"O": 0.39, "Si": 0.0, "Hf": 0.61, "Al": 0.0, "Ca": 0.0}, "threshold_shift_V": -0.351, "largest_force_left_eV_per_angstrom": 0.078, "dopants": {"Al": {"effective_coordination_number": 3.96, "oxygen_bond_angstrom": 1.764, "share_of_its_oxygens_on_Si": 0.57, "share_of_its_oxygens_on_Hf": 0.57}, "Ca": {"effective_coordination_number": 4.11, "oxygen_bond_angstrom": 2.318, "share_of_its_oxygens_on_Si": 0.7, "share_of_its_oxygens_on_Hf": 0.4}}, "Si_O_Si_bridges": 42, "oxygens_on_one_Si": 12, "O_O_bonds": 0}, "structure_from_the_learned_potentials": {"cell_angstrom": [10.5, 10.5, 28.0], "elements": "O O O O O Si Si O Si Si Si Si O O O O O O Si O O O Si O Si Si O Si Si O O O O O O Si O O O O Si O O O O Si Si Si O O O Si Si Si O O O O O O O Si O O O Si O O Si Si O O Hf O O O Hf Hf O O O O Hf O O Hf O O Hf O Hf O O O Hf O O O O O Hf Hf O O O O O O O Hf O O O O O O O Hf Hf Hf Hf O O O O O Hf O O Hf Hf O O Hf Hf O O Hf Hf O Hf Hf O O O O Al O O Al O Ca Ca", "tags": "000111011101001011000011101100111010001100010100101011000010011110001111122112112121112111222211122221122222211211121122211122222212112112111221111111111", "positions_angstrom": [[0.65, 7.372, 8.833], [7.923, 1.244, 9.062], [8.606, 9.774, 6.049], [1.739, 5.587, 13.916], [0.773, 9.188, 10.716], [7.783, 6.889, 10.212], [7.054, 9.508, 6.492], [6.552, 7.091, 11.27], [8.061, 2.83, 9.399], [5.65, 5.911, 12.01], [3.577, 5.791, 7.424], [1.457, 9.099, 12.208], [9.646, 9.429, 8.357], [1.666, 3.479, 5.497], [8.893, 8.071, 10.317], [0.365, 2.667, 7.595], [0.188, 6.437, 11.981], [1.177, 5.918, 16.51], [6.63, 6.561, 7.227], [2.725, 1.775, 7.119], [2.504, 6.864, 6.825], [7.392, 6.573, 8.672], [1.676, 4.867, 15.343], [0.334, 2.145, 12.433], [6.643, 3.058, 13.021], [6.426, 0.661, 8.799], [5.448, 0.886, 10.103], [9.251, 5.798, 12.303], [10.016, 9.482, 6.789], [9.395, 3.806, 5.724], [6.604, 3.25, 10.05], [8.53, 5.599, 10.858], [3.147, 4.232, 15.681], [0.58, 0.2, 6.606], [5.355, 2.441, 12.204], [1.262, 1.297, 7.608], [8.175, 3.65, 8.037], [7.003, 2.709, 5.798], [3.799, 3.114, 10.185], [4.891, 5.345, 10.665], [0.353, 3.848, 6.448], [1.536, 0.612, 9.037], [5.041, 6.431, 7.516], [0.72, 3.503, 15.195], [3.737, 4.37, 6.678], [3.367, 0.056, 13.971], [5.783, 1.675, 6.107], [3.136, 2.977, 6.113], [9.537, 4.302, 12.837], [4.432, 2.27, 5.38], [0.309, 9.626, 13.185], [7.929, 3.869, 6.451], [3.457, 4.79, 10.245], [9.437, 2.901, 12.034], [6.676, 9.743, 8.065], [6.801, 7.912, 6.322], [5.627, 1.62, 7.742], [6.175, 0.134, 5.666], [4.978, 0.183, 14.336], [0.434, 5.36, 7.065], [0.163, 8.031, 6.372], [10.279, 8.546, 9.578], [9.322, 2.993, 10.413], [4.667, 6.274, 13.171], [2.749, 10.179, 12.4], [0.928, 6.899, 7.278], [2.892, 5.455, 8.856], [7.207, 5.324, 6.34], [5.296, 2.453, 10.59], [1.716, 6.181, 12.425], [2.357, 5.073, 11.398], [2.258, 7.696, 12.374], [10.248, 2.339, 16.901], [1.514, 0.14, 20.607], [10.259, 8.246, 22.617], [6.299, 4.816, 17.27], [7.984, 7.829, 14.905], [3.262, 1.557, 21.09], [8.5, 6.551, 16.463], [9.885, 8.569, 15.419], [6.763, 0.187, 22.562], [3.673, 9.596, 17.869], [10.26, 6.805, 21.093], [3.303, 1.474, 18.964], [4.918, 1.781, 16.827], [8.06, 5.371, 18.03], [5.01, 7.92, 20.803], [4.348, 6.84, 16.766], [1.82, 10.498, 18.412], [6.091, 9.939, 16.917], [5.011, 9.393, 22.192], [8.522, 5.392, 20.608], [3.261, 0.188, 22.563], [8.508, 7.918, 20.806], [3.147, 2.76, 17.137], [3.114, 6.666, 19.044], [10.275, 1.077, 18.696], [6.757, 8.246, 22.62], [5.01, 2.671, 20.8], [6.762, 5.436, 22.562], [5.011, 4.143, 22.19], [1.657, 5.337, 18.521], [8.47, 6.71, 13.381], [10.264, 5.437, 22.567], [3.261, 5.438, 22.565], [3.262, 8.248, 22.618], [8.522, 0.14, 20.608], [1.513, 5.39, 20.608], [10.263, 0.186, 22.565], [10.228, 7.685, 17.202], [1.722, 1.249, 16.877], [8.511, 2.669, 20.805], [9.064, 3.741, 17.576], [8.816, 8.826, 18.013], [1.143, 8.81, 17.843], [1.51, 7.918, 20.807], [3.004, 9.3, 14.948], [4.523, 8.686, 16.112], [3.259, 6.808, 21.092], [6.758, 6.807, 21.093], [1.511, 9.393, 22.193], [6.069, 7.8, 15.112], [3.591, 4.258, 18.384], [8.325, 1.188, 16.721], [5.016, 0.144, 20.607], [10.263, 2.996, 22.614], [8.511, 9.392, 22.192], [6.759, 2.997, 22.616], [1.514, 2.668, 20.803], [1.513, 4.142, 22.192], [8.458, 0.157, 18.439], [3.263, 2.996, 22.617], [6.717, 6.634, 19.023], [4.926, 5.824, 18.417], [6.76, 1.559, 21.092], [10.294, 6.332, 18.803], [7.958, 9.978, 14.507], [8.514, 4.142, 22.192], [5.044, 0.497, 18.39], [6.813, 1.184, 19.032], [6.605, 0.844, 15.432], [10.262, 1.555, 21.091], [5.012, 5.393, 20.606], [1.239, 3.489, 17.868], [6.597, 4.667, 12.707], [2.606, 1.487, 14.153], [0.966, 2.062, 14.115], [10.282, 1.167, 15.036], [8.012, 2.281, 12.527], [9.783, 10.08, 14.511], [6.499, 2.708, 14.583], [2.06, 1.398, 10.874], [5.236, 5.4, 15.128]]}, "structure_after_r2SCAN": {"cell_angstrom": [10.5, 10.5, 28.0], "elements": "O O O O O Si Si O Si Si Si Si O O O O O O Si O O O Si O Si Si O Si Si O O O O O O Si O O O O Si O O O O Si Si Si O O O Si Si Si O O O O O O O Si O O O Si O O Si Si O O Hf O O O Hf Hf O O O O Hf O O Hf O O Hf O Hf O O O Hf O O O O O Hf Hf O O O O O O O Hf O O O O O O O Hf Hf Hf Hf O O O O O Hf O O Hf Hf O O Hf Hf O O Hf Hf O Hf Hf O O O O Al O O Al O Ca Ca", "tags": "000111011101001011000011101100111010001100010100101011000010011110001111122112112121112111222211122221122222211211121122211122222212112112111221111111111", "positions_angstrom": [[0.65, 7.372, 8.833], [7.923, 1.244, 9.062], [8.606, 9.774, 6.049], [1.646, 5.519, 13.851], [0.733, 9.178, 10.686], [7.75, 6.869, 10.214], [7.054, 9.508, 6.492], [6.51, 7.058, 11.263], [8.043, 2.83, 9.391], [5.602, 5.864, 11.97], [3.577, 5.791, 7.424], [1.421, 9.038, 12.157], [9.646, 9.429, 8.357], [1.666, 3.479, 5.497], [8.868, 8.042, 10.314], [0.365, 2.667, 7.595], [0.166, 6.335, 11.866], [1.02, 5.778, 16.414], [6.63, 6.561, 7.227], [2.725, 1.775, 7.119], [2.504, 6.864, 6.825], [7.392, 6.573, 8.672], [1.549, 4.748, 15.247], [0.254, 2.07, 12.393], [6.58, 3.015, 12.989], [6.426, 0.661, 8.799], [5.44, 0.861, 10.092], [9.228, 5.734, 12.24], [10.016, 9.482, 6.789], [9.395, 3.806, 5.724], [6.581, 3.231, 10.034], [8.474, 5.549, 10.814], [3.011, 4.102, 15.584], [0.58, 0.2, 6.606], [5.288, 2.433, 12.162], [1.262, 1.297, 7.608], [8.175, 3.65, 8.037], [7.003, 2.709, 5.798], [3.775, 3.076, 10.122], [4.896, 5.282, 10.61], [0.353, 3.848, 6.448], [1.536, 0.612, 9.037], [5.041, 6.431, 7.516], [0.596, 3.392, 15.102], [3.737, 4.37, 6.678], [3.297, -0.02, 13.874], [5.783, 1.675, 6.107], [3.136, 2.977, 6.113], [9.477, 4.25, 12.819], [4.432, 2.27, 5.38], [0.289, 9.552, 13.158], [7.929, 3.869, 6.451], [3.45, 4.743, 10.213], [9.379, 2.857, 12.011], [6.676, 9.743, 8.065], [6.801, 7.912, 6.322], [5.627, 1.62, 7.742], [6.175, 0.134, 5.666], [4.899, 0.115, 14.188], [0.434, 5.36, 7.065], [0.163, 8.031, 6.372], [10.247, 8.522, 9.566], [9.304, 2.99, 10.397], [4.551, 6.19, 13.084], [2.71, 10.114, 12.316], [0.928, 6.899, 7.278], [2.892, 5.455, 8.856], [7.207, 5.324, 6.34], [5.265, 2.43, 10.548], [1.685, 6.112, 12.36], [2.355, 4.988, 11.375], [2.213, 7.63, 12.31], [10.069, 2.206, 16.797], [1.322, -0.036, 20.476], [10.066, 8.07, 22.486], [6.125, 4.66, 17.148], [7.85, 7.729, 14.808], [3.069, 1.381, 20.96], [8.343, 6.418, 16.338], [9.75, 8.464, 15.328], [6.57, 0.011, 22.431], [3.506, 9.447, 17.746], [10.067, 6.63, 20.963], [3.121, 1.321, 18.832], [4.75, 1.644, 16.714], [7.878, 5.24, 17.896], [4.817, 7.744, 20.673], [4.202, 6.698, 16.646], [1.642, 10.348, 18.284], [5.932, 9.808, 16.793], [4.818, 9.217, 22.061], [8.329, 5.216, 20.477], [3.068, 0.012, 22.433], [8.315, 7.742, 20.675], [2.971, 2.599, 17.017], [2.928, 6.502, 18.91], [10.104, 0.926, 18.581], [6.564, 8.07, 22.489], [4.818, 2.496, 20.669], [6.57, 5.26, 22.432], [4.818, 3.967, 22.06], [1.469, 5.169, 18.413], [8.45, 6.671, 13.29], [10.071, 5.261, 22.436], [3.068, 5.262, 22.434], [3.069, 8.072, 22.487], [8.329, -0.036, 20.477], [1.32, 5.214, 20.477], [10.07, 0.01, 22.434], [10.07, 7.538, 17.092], [1.548, 1.087, 16.745], [8.319, 2.493, 20.674], [8.904, 3.627, 17.451], [8.641, 8.675, 17.884], [0.982, 8.656, 17.729], [1.318, 7.742, 20.676], [2.915, 9.229, 14.841], [4.388, 8.542, 16.014], [3.067, 6.632, 20.962], [6.566, 6.631, 20.963], [1.319, 9.217, 22.062], [5.94, 7.684, 15.004], [3.405, 4.093, 18.269], [8.176, 1.056, 16.625], [4.823, -0.032, 20.476], [10.07, 2.82, 22.484], [8.319, 9.216, 22.062], [6.567, 2.821, 22.486], [1.321, 2.493, 20.673], [1.321, 3.966, 22.062], [8.291, 0.0, 18.328], [3.071, 2.82, 22.486], [6.522, 6.48, 18.892], [4.738, 5.653, 18.294], [6.568, 1.383, 20.961], [10.107, 6.188, 18.691], [7.837, 9.871, 14.403], [8.322, 3.966, 22.061], [4.867, 0.35, 18.263], [6.636, 1.022, 18.907], [6.485, 0.733, 15.335], [10.07, 1.38, 20.96], [4.82, 5.217, 20.475], [1.07, 3.324, 17.762], [6.54, 4.631, 12.708], [2.514, 1.398, 14.085], [0.861, 1.934, 14.068], [10.122, 1.062, 14.932], [7.942, 2.243, 12.474], [9.662, 9.963, 14.41], [6.423, 2.63, 14.539], [2.002, 1.39, 10.876], [5.092, 5.261, 15.022]]}, "run_times": ["melt and quench of 2 cells with the learned potential PET-MAD, 64 runs (153 atoms): 3,004 to 7,152 s each on 4 vCPUs (AMD EPYC).", "r²SCAN relaxation, 128 runs (153 atoms): 80 to 699 s each on 16 vCPUs (AMD EPYC, Intel Xeon).", "HSE06 single point, 4 runs (153 atoms): 375 to 753 s each on 16 vCPUs (AMD EPYC, Intel Xeon)."]}